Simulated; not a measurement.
{"step": "Al–O + H₂ → Al–H + H–O", "site": "one of the stack's own Al–O bonds", "place": "1.4 Å into the amorphous Al₂SiO₅ from interface 1, the Ga face, (0001), of GaN under Al₂SiO₅", "stack": "Al₂SiO₅ on GaN(0001)", "series": ["the reactions of one bond (at Al189–O156, one of the stack's own Al–O bonds) in a stack of Al₂SiO₅ on GaN(0001), by the reagent", "the step X–Y + H₂ → X–H + H–Y (X and Y are the bond's own atoms), at the bonds of one interface in a stack of Al₂SiO₅ on GaN(0001), at interface 1, the Ga face, (0001), of GaN under Al₂SiO₅"], "model": "The clean cell has 275 atoms and is 11.5 × 11.5 Å in the plane. It repeats 13 Å of GaN and 11 Å of amorphous Al₂SiO₅, with no vacuum. The cell is a periodic stack of 13 Å of GaN(0001), at its own r²SCAN lattice in the plane, and 11 Å of amorphous Al₂SiO₅, of about 2.8 g/cm³. The channel's two faces have 14 Ga–O, 7 N–Al, 5 N–Si, 3 N–H and 1 Ga–H bonds. The film has just enough oxygen to close every shell. The learned potentials NEP89 and PET-MAD melted the film and cooled it over about 110 ps, with restraints that kept the faces' chosen bonds, the layers and a small dipole, and kept it from crystallising. It was chosen from several such quenches for a clean gap and a weak field in the channel, in r²SCAN. r²SCAN made and undid 12 defects in it, to let it settle, and relaxed its atoms and its period. A real interface has many local structures, and this is only one model.", "method": "Plane-wave PAW DFT in our DFT code, with waves that fade out about a cutoff of 510 eV and end at 561, the one k-point (¼, ¼, ¼) and 0.01 eV of Gaussian smearing. A model of springs sketched routes for this step, with its possible partners and the sides from which they meet. A learned potential followed those, and proposed 2 routes. The meta-GGA r²SCAN took a single point at each one's top, and relaxed the ends of each, with all atoms free in a fixed lattice. It ran a climbing-image nudged elastic band of five inner images on 2 of them, and the one with about the lowest top is given, with a preference for the named bonds and for low ends. The screened hybrid HSE06 then relaxed that route's ends and band again. The values in the double range-separated hybrid HISS are single points on HSE06's structures. The values in r²SCAN+rVV10 and the GGA RPBE are single points on r²SCAN's structures. The periodic images of each stage's fitted dipole are removed by this study's own model of layered dielectrics. Every functional's start, top and end were solved with a search for lower electronic states. This is one step at one site of one model, and another mechanism can be lower. The energies have no vibrations, tunnelling or temperature.", "known_errors": "Against 10 measured activation energies of H₂'s reaction with dangling bonds and of the H's loss, with zero-point terms, HSE06 was 0.35 eV off on average (16% of their size). That missed our marks, but beat predicting no change between like cases. The others' mean misses were: HISS 0.36 eV (17%), r²SCAN 0.39 eV (18%). At the Si and Ge of a channel, its barriers counted from H₂ in the gas were on average 0.33 eV too low (21%), and its energies to free an H atom 0.48 eV too high (18%). Some of the measured barriers count from H₂ dissolved in the oxide, which could move that first error by 0.1 eV (6%) either way. Those are all in Si, SiGe, SiC or SiO₂, and no other material's, passivant's or step's energy was checked. In 162 cases drawn at random, a wider search from another seed found a top over 0.1 eV lower in r²SCAN for 11, by up to 1.05 eV (65% of its barrier). In 124 cases, VASP's r²SCAN barrier on the same structures differed by 0.01 eV on average (0.9%).", "notes": ["In HSE06 and r²SCAN no part of the molecule ends on the bond's own Al189."], "conventions": "The reaction energy is the end's less the start's. Each is this route's own local minimum, with the reactants or the products side by side, and their lowest form can lie well under it. Atoms keep their numbers in the clean stack, but for added ones and the site's own H, which follow those, and z runs across the layers. Each near atom is given in one periodic image, so a bond may cross the cell's edge. An IAO charge is an atom's charge in our DFT code's intrinsic atomic orbitals.", "bonds_in_HSE06": {"broken": ["O156–Al189", "H276–H277"], "formed": ["O156–H277", "Al195–H276", "Al206–H276"]}, "barrier_eV": {"HSE06": 2.58, "HISS": 2.75, "r²SCAN": 2.62, "r²SCAN+rVV10": 2.6, "RPBE": 2.49}, "reverse_barrier_eV": {"HSE06": 0.62, "HISS": 0.72, "r²SCAN": 0.58, "r²SCAN+rVV10": 0.56, "RPBE": 0.5}, "reaction_energy_eV": {"HSE06": 1.95, "HISS": 2.03, "r²SCAN": 2.04, "r²SCAN+rVV10": 2.04, "RPBE": 1.99}, "eV over the neutral site alone and H₂ in the gas": {"start": {"HSE06": 0.66, "HISS": 0.58, "r²SCAN": 0.59, "r²SCAN+rVV10": 0.48, "RPBE": 1.06}, "top": {"HSE06": 3.24, "HISS": 3.33, "r²SCAN": 3.21, "r²SCAN+rVV10": 3.08, "RPBE": 3.55}, "end": {"HSE06": 2.62, "HISS": 2.61, "r²SCAN": 2.64, "r²SCAN+rVV10": 2.52, "RPBE": 3.05}}, "agreement_of_the_functionals": {"spread_of_the_barrier": "0.26 eV, or 10% of HSE06's barrier", "all_give_the_reaction_energy_one_sign": true}, "paths": {"HSE06": {"distance_along_it_angstrom": [0.0, 0.68, 1.49, 2.19, 2.71, 3.25, 3.74], "uncorrected_energy_eV": [0.0, 0.14, 0.82, 2.58, 2.3, 2.02, 1.96], "lengths_angstrom": {"O156–Al189": [2.05, 2.07, 2.13, 2.16, 2.22, 2.34, 2.45], "O156–H277": [2.82, 2.45, 1.86, 1.11, 0.99, 0.99, 0.99], "Al189–H276": [3.04, 2.75, 2.66, 2.83, 3.04, 3.25, 3.41], "Al195–H276": [2.36, 2.39, 2.37, 2.17, 1.96, 1.81, 1.79], "Al206–H276": [2.54, 2.56, 2.3, 1.94, 1.75, 1.71, 1.69], "H276–H277": [0.75, 0.74, 0.74, 1.32, 1.93, 2.49, 2.81]}}, "r²SCAN": {"distance_along_it_angstrom": [0.0, 0.52, 1.12, 1.74, 2.28, 3.04, 3.72], "uncorrected_energy_eV": [0.0, 0.08, 0.41, 1.29, 2.62, 2.2, 2.05], "lengths_angstrom": {"O156–Al189": [2.06, 2.07, 2.11, 2.16, 2.18, 2.3, 2.46], "O156–H277": [2.82, 2.53, 2.17, 1.64, 1.1, 0.99, 0.99], "Al189–H276": [3.03, 2.79, 2.67, 2.68, 2.85, 3.15, 3.4], "Al195–H276": [2.37, 2.39, 2.38, 2.35, 2.16, 1.86, 1.79], "Al206–H276": [2.55, 2.58, 2.45, 2.19, 1.9, 1.73, 1.69], "H276–H277": [0.74, 0.74, 0.74, 0.78, 1.37, 2.24, 2.81]}}}, "hydrogen's_vibrations_in_r²SCAN": {"moving_atoms_with_all_others_held": ["H276", "H277"], "harmonic_modes_per_cm": {"start": [499, 577, 675, 742, 815, 4337], "top": ["737i", 961, 1074, 1309, 1350, 1843], "end": [747, 832, 1242, 1413, 1641, 3154], "H₂ in the gas": [4437]}, "zero_point_energy_to_add_eV": {"barrier": {"H": -0.069, "D": -0.049}, "top_over_H₂_in_the_gas": {"H": 0.13, "D": 0.09}, "reverse_barrier": {"H": -0.154, "D": -0.109}, "reaction_energy": {"H": 0.086, "D": 0.061}}}, "rates": {"about": "Estimates as (kT/h) exp(−barrier/kT), with any zero-point term above, and with no entropy or tunnelling. They are for atoms that already lie as at that end, so the supply of a reactant isn't in them. A barrier under 0.15 eV has none, nor has a path with no top between its ends, or an end that is held or that lies over a dip. The isotope ratio is from the harmonic partition functions of the modes above. An error of 0.1 eV is a factor of 18 at 125 °C, and of 6 at 400 °C.", "forward at 125 °C": {"log10_per_second": {"HSE06": -18.9, "HISS": -21.0, "r²SCAN": -19.4, "r²SCAN+rVV10": -19.1, "RPBE": -17.7}, "spread_in_decades": 3.3, "rate_over_that_with_D_for_every_moving_H": 2.6}, "forward at 400 °C": {"log10_per_second": {"HSE06": -5.7, "HISS": -6.9, "r²SCAN": -6.0, "r²SCAN+rVV10": -5.8, "RPBE": -5.0}, "spread_in_decades": 1.9, "rate_over_that_with_D_for_every_moving_H": 2.2}, "reverse at 125 °C": {"log10_per_second": {"HSE06": 7.0, "HISS": 5.8, "r²SCAN": 7.5, "r²SCAN+rVV10": 7.8, "RPBE": 8.5}, "spread_in_decades": 2.7, "rate_over_that_with_D_for_every_moving_H": 4.0}, "reverse at 400 °C": {"log10_per_second": {"HSE06": 9.7, "HISS": 8.9, "r²SCAN": 10.0, "r²SCAN+rVV10": 10.1, "RPBE": 10.6}, "spread_in_decades": 1.7, "rate_over_that_with_D_for_every_moving_H": 2.4}}, "electrons_in_HSE06": {"gap of GaN, eV": 3.21, "start": {"iao_charges": {"H276": 0.08, "H277": -0.01, "O156": -0.82, "Al189": 1.34}}, "top": {"iao_charges": {"H276": -0.31, "H277": 0.34, "O156": -0.73, "Al189": 1.34}, "localised orbitals over the valence edge of GaN": [{"eV": 0.32, "spin": "both", "filling": 1.0, "largest_shares": {"H276": 0.44, "O153": 0.1, "O182": 0.08}}]}, "end": {"iao_charges": {"H276": -0.26, "H277": 0.4, "O156": -0.7, "Al189": 1.36}, "localised orbitals over the valence edge of GaN": [{"eV": 0.17, "spin": "both", "filling": 1.0, "largest_shares": {"H276": 0.38, "O182": 0.25, "O163": 0.08}}]}}, "ends_in_HSE06": {"start": [{"atom": "H276", "bonds_angstrom": {"H277": 0.747}}, {"atom": "H277", "bonds_angstrom": {"H276": 0.747}}, {"atom": "O156", "bonds_angstrom": {"Si255": 1.654, "Ga141": 1.941, "Al189": 2.055}, "bond_angles_degrees": [93.0, 120.4, 144.4]}, {"atom": "Al189", "bonds_angstrom": {"O217": 1.761, "O155": 1.824, "O152": 1.851, "O267": 1.859, "O156": 2.055}}], "end": [{"atom": "H276", "bonds_angstrom": {"Al206": 1.692, "Al195": 1.79}, "bond_angles_degrees": [104.6]}, {"atom": "H277", "bonds_angstrom": {"O156": 0.987}}, {"atom": "O156", "bonds_angstrom": {"H277": 0.987, "Si255": 1.729, "Ga141": 2.118}, "bond_angles_degrees": [99.5, 104.2, 148.9]}, {"atom": "Al189", "bonds_angstrom": {"O217": 1.723, "O155": 1.795, "O152": 1.807, "O267": 1.842}, "bond_angles_degrees": [86.1, 98.0, 107.6, 119.3, 119.4, 121.3]}]}, "near_atoms_in_HSE06_angstrom": {"start": {"H277": [-0.98, -0.24, 0.92], "O156": [1.52, 0.09, -0.35], "H276": [-1.21, -0.53, 1.57], "Si255": [1.68, 0.7, 1.18], "O153": [-1.45, 1.43, -0.43], "O152": [-0.37, -2.05, -0.53], "Al189": [1.25, -1.83, 0.33], "O185": [0.37, 1.47, 1.84], "O267": [1.51, -0.81, 1.87], "Al206": [-2.94, 0.75, 0.22], "Al235": [-0.45, 2.6, 0.52], "N123": [0.12, -0.08, -2.9], "Ga138": [-1.19, 1.23, -2.32], "Al195": [-2.0, -2.32, 0.25], "Ga141": [1.88, 0.43, -2.22], "O163": [-2.98, -0.92, -0.4], "O157": [0.96, 3.01, -0.38], "O155": [2.83, -2.25, -0.47], "O201": [2.98, 1.52, 1.56], "O217": [0.85, -3.13, 1.45], "O182": [-1.88, -2.49, 1.92], "O193": [-2.94, 1.22, 1.99], "O219": [-0.92, -0.55, 3.68], "Al178": [0.14, 0.94, 3.7]}, "top, those over 0.1 Å from the start": {"H277": [0.0, 0.0, 0.0], "O156": [1.08, 0.12, -0.24], "H276": [-1.07, -0.3, 0.7], "Si255": [1.58, 0.69, 1.3], "O153": [-1.45, 1.6, -0.54], "O152": [-0.33, -2.22, -0.57], "Al189": [1.21, -1.93, 0.4], "O185": [0.33, 1.51, 1.94], "Al206": [-2.71, 0.64, 0.26], "Al235": [-0.49, 2.72, 0.47], "Ga141": [1.85, 0.43, -2.39], "O155": [2.79, -2.15, -0.46], "O201": [2.93, 1.47, 1.45]}, "end, those over 0.1 Å from the start": {"H277": [0.36, 0.45, -0.48], "O156": [1.34, 0.33, -0.38], "H276": [-1.73, -0.5, 1.14], "O153": [-1.29, 1.35, -0.46], "Al189": [1.24, -1.99, 0.39], "Al206": [-2.75, 0.56, 0.31], "Al195": [-2.01, -2.09, 0.36], "Ga141": [1.91, 0.46, -2.42], "O163": [-3.11, -0.97, -0.57], "O157": [0.95, 3.12, -0.36], "O155": [2.8, -2.15, -0.48], "O217": [0.82, -3.16, 1.59], "O182": [-1.88, -2.7, 1.92], "O193": [-3.0, 1.3, 2.04]}}, "other_routes_in_r²SCAN": ["Its top lies 0.44 eV under the given one's, and in it H276–H277 doesn't change as named and O156–H277 doesn't change as named."], "run_times": ["r²SCAN relaxation in our DFT code (275 atoms): 123 s on 16 vCPUs (AMD EPYC).", "r²SCAN single point with a search for lower states in our DFT code, 4 runs (275 to 277 atoms): 134 to 349 s each on 16 vCPUs (AMD EPYC, Intel Xeon).", "sketches of the reaction's routes from a model of springs: 3 s on 2 vCPUs (AMD EPYC).", "searches for saddles and their ends with a learned potential, and not DFT (277 atoms): 97 s on one shared H100.", "r²SCAN single point in our DFT code, 2 runs (277 atoms): 69 to 322 s each on 16 vCPUs (AMD EPYC, Intel Xeon).", "r²SCAN relaxation of a reaction's end in our DFT code, 4 runs (277 atoms): 171 to 345 s each on 16 vCPUs (AMD EPYC, AMD EPYC 9755, Intel Xeon).", "r²SCAN elastic band in our DFT code, 2 runs (277 atoms): 1,855 to 2,156 s each on 16 vCPUs (Intel Xeon).", "HSE06 relaxation in our DFT code (275 atoms): 426 s on 16 vCPUs (AMD EPYC).", "HSE06 single point with a search for lower states in our DFT code (275 atoms): 43 s on one H200.", "HSE06 relaxation of a reaction's end in our DFT code (277 atoms): 432 s on 16 vCPUs (Intel Xeon).", "HSE06 relaxation of a reaction's end in our DFT code (277 atoms): 17 s on one H100.", "HSE06 elastic band in our DFT code (277 atoms): 3,024 s on 32 vCPUs (AMD EPYC).", "HSE06 single point with a search for lower states in our DFT code, 3 runs (277 atoms): 778 to 1,828 s each on 32 vCPUs (AMD EPYC, Intel Xeon).", "HISS single point with a search for lower states in our DFT code, 3 runs (277 atoms): 1,315 to 2,320 s each on 32 vCPUs (AMD EPYC, AMD EPYC 9755, Intel Xeon).", "HISS single point with a search for lower states in our DFT code (275 atoms): 75 s on one H100.", "RPBE single point with a search for lower states in our DFT code, 4 runs (275 to 277 atoms): 118 to 205 s each on 16 vCPUs (AMD EPYC, AMD EPYC 9755).", "r²SCAN+rVV10 single point with a search for lower states in our DFT code, 4 runs (275 to 277 atoms): 193 to 691 s each on 16 vCPUs (AMD EPYC, Intel Xeon, Intel Xeon 6975P-C).", "r²SCAN displacements of hydrogen in our DFT code, 3 runs (277 atoms): 369 to 698 s each on 16 vCPUs (AMD EPYC, AMD EPYC 9755, Intel Xeon)."]}